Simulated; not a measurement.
{"formula": "Na3Tl3HgBr8", "space_group": "R-3m", "property": "orbital make-up of the electronic states", "method": {"name": "r²SCAN+rVV10, with Löwdin's projections of the states", "program": "our DFT code", "known_error": "In our tests on 61 crystals, our DFT code and VASP agreed within 0.05 eV on a centre and 1 point on a share nine times in ten, but another choice of orbitals often changes a share by 10 to 60% of itself, and typically moves a centre by 0.1 eV, or by 0.3 for an early metal's d and 0.7 for a metal's p."}, "notes": ["Our DFT code projects the states on free atoms' orbitals, made orthogonal by Löwdin's method, and our own script averages over energy, so counts and shares are approximate.", "A shell's centre is the mean energy of the middle 80% of its filled states, over all its element's atoms, and its marks are the means around their 10% and 90% points. Its count includes its share of the bonds, so a formally empty shell has one too.", "Energies are from the valence-band top, and states are counted down to −17 eV. A shell may have gaps between its marks, so its centre is a mean and needn't be a level. Weight in a distant band can pull a mark far out, and the centre too.", "The shares of the highest filled and the lowest empty state are means over any states that are degenerate with them. Those within 0.3 eV can differ, since a flatter band nearby can outweigh that state.", "These states are calculated without spin–orbit coupling, which would split Br 4p, Hg 5d and Tl 6p.", "The remaining notes are on the crystal's structure and ground state.", "Without spin–orbit coupling, the gap in r²SCAN+rVV10 of a halide of Tl or Pb is typically about 10% too narrow."], "caution": "Some of these results are doubtful; see the notes after them.", "structure": {"cell": {"a": 8.478, "c": 23.019}, "sites": [["Na", "9d", 0.5, 0, 0.5], ["Tl", "9e", 0.5, 0, 0], ["Hg", "3b", 0, 0, 0.5], ["Br", "6c", 0, 0, 0.238], ["Br", "18h", 0.1609, 0.8391, 0.5692]], "relaxed_in": "r²SCAN+rVV10", "starting_structure": "a calculated one from the Alexandria database"}, "values": {"filled_shells": {"Tl 6s": {"electrons_per_atom": 1.9, "centre_eV": -3.58, "lower_mark_eV": -4.8, "upper_mark_eV": -0.5}, "Tl 6p": {"electrons_per_atom": 0.8, "centre_eV": null, "lower_mark_eV": null, "upper_mark_eV": -1.5}, "Hg 5d": {"electrons_per_atom": 10.0, "centre_eV": -5.83, "lower_mark_eV": -6.0, "upper_mark_eV": -4.8}, "Br 4p": {"electrons_per_atom": 5.5, "centre_eV": -1.74, "lower_mark_eV": -3.4, "upper_mark_eV": -0.7}}, "shares_within_0.3_eV_of_the_valence_band_top_percent": {"Br 4p": 74, "Tl 6s": 24, "the rest": 1}, "shares_within_0.3_eV_of_the_conduction_band_bottom_percent": {"Br 4p": 38, "Tl 6p": 1, "the rest": 61}, "shares_of_the_highest_filled_state_percent": {"Br 4p": 75, "Tl 6s": 24, "the rest": 1}, "shares_of_the_lowest_empty_state_percent": {"Br 4p": 37, "Tl 6s": 1, "the rest": 63}}, "ground_state": {"method": "r²SCAN+rVV10", "program": "our DFT code", "energy_above_hull_meV_per_atom": 47, "magnetic_order": "none"}, "notes_on_the_results": {"notes": ["Part of Tl 6p lies far down, among the s bands, which pull its lower mark down to −14.0 eV, and can pull its centre too, which comes out at −4.25 eV, so neither is given as a value.", "The rest of the states lies in shells that aren't named, such as most elements' outer s, or in no orbital, as between the atoms. At the conduction-band bottom it is so large that the named shells are a poor description. Most metals' empty p shells aren't projected on, so their neighbours' counts and shares take in part of that weight."]}, "run_times": {"this_property": ["Our DFT code, r²SCAN+rVV10 single point with density of states (15 atoms, 4×4×4 k-mesh, 8×8×8 k-mesh for the density of states): 40 s on 16 vCPUs (Intel Xeon)."]}}